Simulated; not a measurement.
{"title": "NH₃(g) + CH₃* → NH₂* + CH₄(g), at a surface Ga atom on otherwise H-covered GaN(0001), strained by −3.0% in its plane", "sort": "exchange with a surface group", "process": "epitaxy on GaN from the vapour, or its doping, pretreatment or contamination", "equation": "NH₃(g) + CH₃* → NH₂* + CH₄(g)", "surface": "H-covered GaN(0001), strained by −3.0% in its plane: the face that ends in Ga. Three top atoms in four bear H, except at the reacting site. The site is two neighbouring top atoms (Ga and Ga), of which the first bears CH₃ and the second H. The step takes place at the first of those two atoms. In the equation, * marks a group on the surface.", "molecules": ["ammonia"], "series": [{"series": "exchange with a surface group, as the strain changes (reaction: NH₃(g) + CH₃* → NH₂* + CH₄(g); crystal: GaN; face: (0001); cover of the other sites: H; other atom's group: H; at a surface Ga atom, with one top atom in four uncovered)", "what_changes": "the strain", "here": "strained by −3.0% in its plane"}], "method": {"slab": "The slab has 8 atomic layers, and was built, before its strain, at the bulk's r²SCAN+rVV10 lattice constants. Its lowest two layers are held, as is the underside's ending of H on three dangling bonds in four and BF₃ on the fourth. The top's reconstruction and cover were chosen, and weren't tested against others. For this record DFT relaxed all but the 45 held atoms of the slab's 129 (Ga₄₈B₃CH₂₀N₄₈F₉), in a periodic cell of 10.67 by 10.67 Å at 120° (0.99 nm²) that is 27.5 Å high.", "dft": "Plane-wave PAW DFT in our DFT code, with a cutoff of 570 eV (around which the plane waves fade out), a 2×2 mesh of k-points shifted from Γ by 0.5 and 0.5 of a step, Gaussian smearing of 0.02 eV and a dipole correction. Each gas is one molecule in a box, at the same cutoff. Structures were converged on r²SCAN+rVV10's own forces, to 0.03 eV/Å unless a doubt says otherwise, by our optimiser, in which a learned potential only chooses the next point. Each energy is then a single point with a search for lower electronic states, magnetic ones included. The values in HSE06-D3(BJ), rev-vdW-DF2, RPBE and ωB97M-V are such single points on r²SCAN+rVV10's structures, and not those methods' own minima or saddles. RPBE has no dispersion term, so can put a state that dispersion binds, as it does a large adsorbed molecule, far too high.", "search": "Paths were searched with the potential PET-MAD (PET-MAD-S 1.6, learned from r²SCAN without spin), with D3(BJ) added. From 1 choice of reacting atoms it relaxed 95 poses with the bonds half made, tried to climb from 1 of them to saddles, and drove the bonds from 10 other starts, and found 11 paths, repeats included. One of the lowest paths was then tried in DFT. Each saddle has a negative curvature in DFT, and was followed down on both sides. A lower path, or another reaction altogether, may exist. Any barrier between the gas and the path's start wasn't searched for in DFT.", "zero_point_terms": "They are harmonic, from the vibrations of 12 atoms at and around the reacting bonds, with all the others held. Each is for r²SCAN+rVV10's own states, and needn't suit a method whose value is between others.", "warnings": "The optimiser's points go through the program's interface for dynamics, which can warn of a trajectory's energy whenever the search jumps to an unrelated structure. A real change of electronic state at a given structure shows against its single point, and is then listed as a doubt."}, "known_errors": ["This sort of step hasn't been checked against measurements. Where 17 of our saddles' energies from the gas were set against experiments, mostly for small molecules on silicon and metals, r²SCAN+rVV10 was off by 0.38 eV on average (70% of their mean size), and too low in 16. On the same structures the error was 0.30 eV (55%) in rev-vdW-DF2, 0.28 eV (51%) in RPBE.", "In 94 random steps of this kind, a second search with two to four times the tries found a path more than 0.1 eV lower, or one with no barrier, in 6, where barriers averaged 1.0 eV. Six slower ones hadn't ended, and neither search can find a mechanism that wasn't among its routes.", "On our structures, mostly of non-metals, VASP's single points repeated 133 of r²SCAN+rVV10's barriers to 0.008 eV on average (1% of their mean size), and 159 reaction energies to 0.012 eV (1%). A finer k-mesh moved such values by under 0.01 eV on average (under 1%), and by 0.17 eV at most.", "Energies are electronic ones, extrapolated to no smearing, with no zero-point, thermal or entropy terms and no spin–orbit coupling. They hold for this slab and coverage, and the slab's size wasn't varied for this case."], "doubts": ["Some of these results are doubtful; see the notes after them."], "reacting_bonds": {"site_and_mechanism": "the molecule's H atom bonds to the surface group's C atom, and the rest of the molecule stays on the surface", "bonds_to_form": ["H131–C126"], "bonds_to_break": ["N130–H131", "Ga6–C126"], "pairs_that_the_search_drew_together": ["N130–Ga6"]}, "outcome": "One saddle was found on the path.", "values": [{"quantity": "barrier", "definition": "The energy of the saddle less that of the path's start.", "eV": {"r²SCAN+rVV10": 1.51, "HSE06-D3(BJ)": 1.58, "rev-vdW-DF2": 1.46, "RPBE": 1.48, "ωB97M-V": 1.69}, "agreement": "The slab's 4 methods with dispersion span 0.23 eV, or 15% of r²SCAN+rVV10's value.", "zero_point_term_to_add_eV": {"r²SCAN+rVV10": -0.17}}, {"quantity": "saddle's energy from the gas", "definition": "The energy of the saddle less that of the reactants apart. It's negative where the saddle lies below the gas's level.", "eV": {"r²SCAN+rVV10": -0.47, "HSE06-D3(BJ)": -0.39, "rev-vdW-DF2": -0.28, "RPBE": 0.37, "ωB97M-V": -0.31}, "agreement": "The slab's 4 methods with dispersion agree on the sign, and span 0.19 eV, or 40% of r²SCAN+rVV10's value. RPBE, without dispersion, has the opposite sign to r²SCAN+rVV10.", "zero_point_term_to_add_eV": {"r²SCAN+rVV10": -0.02}}, {"quantity": "reverse barrier", "definition": "The energy of the saddle less that of the path's end.", "eV": {"r²SCAN+rVV10": 0.19, "HSE06-D3(BJ)": 0.21, "rev-vdW-DF2": 0.22, "RPBE": 0.36, "ωB97M-V": 0.34}, "agreement": "The slab's 4 methods with dispersion span 0.15 eV, or 79% of r²SCAN+rVV10's value.", "zero_point_term_to_add_eV": {"r²SCAN+rVV10": -0.06}}, {"quantity": "adsorption energy", "definition": "The energy of the path's start less that of the reactants apart. It's negative where the gas binds, before it reacts. Only places near the reacting sites were searched.", "eV": {"r²SCAN+rVV10": -1.98, "HSE06-D3(BJ)": -1.97, "rev-vdW-DF2": -1.74, "RPBE": -1.12, "ωB97M-V": -1.99}, "agreement": "The slab's 4 methods with dispersion agree on the sign, and span 0.25 eV, or 13% of r²SCAN+rVV10's value. RPBE, without dispersion, has the same sign as r²SCAN+rVV10.", "zero_point_term_to_add_eV": {"r²SCAN+rVV10": 0.15}}, {"quantity": "reaction energy", "definition": "The energy of the products apart less that of the reactants apart. It's negative where the step releases energy. The surface after was relaxed from this path's end, and may not be in its lowest form.", "eV": {"r²SCAN+rVV10": -0.89, "HSE06-D3(BJ)": -0.82, "rev-vdW-DF2": -0.82, "RPBE": -0.73, "ωB97M-V": -0.83}, "agreement": "The slab's 4 methods with dispersion agree on the sign, and span 0.07 eV, or 8% of r²SCAN+rVV10's value. RPBE, without dispersion, has the same sign as r²SCAN+rVV10.", "zero_point_term_to_add_eV": {"r²SCAN+rVV10": 0.04}}, {"quantity": "reaction energy before anything leaves", "definition": "The energy of the path's end less that of the reactants apart.", "eV": {"r²SCAN+rVV10": -0.66, "HSE06-D3(BJ)": -0.6, "rev-vdW-DF2": -0.5, "RPBE": 0.01, "ωB97M-V": -0.65}, "agreement": "The slab's 4 methods with dispersion agree on the sign, and span 0.16 eV, or 24% of r²SCAN+rVV10's value.", "zero_point_term_to_add_eV": {"r²SCAN+rVV10": 0.04}}, {"quantity": "desorption energy of what leaves", "definition": "The energy of the products apart less that of the path's end. It includes the surface's relaxation afterwards, and no barrier to it was searched for.", "eV": {"r²SCAN+rVV10": -0.23, "HSE06-D3(BJ)": -0.22, "rev-vdW-DF2": -0.32, "RPBE": -0.74, "ωB97M-V": -0.18}, "agreement": "The slab's 4 methods with dispersion agree on the sign, and span 0.14 eV, or 61% of r²SCAN+rVV10's value. RPBE, without dispersion, has the same sign as r²SCAN+rVV10.", "zero_point_term_to_add_eV": {"r²SCAN+rVV10": 0.0}}], "rate_constants": {"about": "log₁₀ of rates in s⁻¹ over one saddle at one site, by harmonic transition-state theory. Each takes its method's energies, and r²SCAN+rVV10's quantum vibrations of the atoms that the zero-point terms cover, with those under 50 cm⁻¹ raised to that. The spread is that of the methods with dispersion. It isn't the whole error, since tunnelling, other paths, anharmonic motion and the other atoms' entropy are left out. None is given where a barrier is too low for the theory, or from a molecule that the method binds by under 3kT. They haven't been checked against measurements, and aren't rates of growth or etching.", "tables": [{"of": "From the gas over the saddle. It's for a free site and an ideal gas at 1 Torr, and holds while adsorbed molecules mostly desorb again. None is given where they would mostly fill the site.", "rates": [{"celsius": 700, "log10_per_second": {"r²SCAN+rVV10": 4.2, "HSE06-D3(BJ)": 3.8, "rev-vdW-DF2": 3.3, "RPBE": -0.1, "ωB97M-V": 3.4}, "spread_in_decades": 0.9}, {"celsius": 900, "log10_per_second": {"r²SCAN+rVV10": 3.9, "HSE06-D3(BJ)": 3.5, "rev-vdW-DF2": 3.1, "RPBE": 0.3, "ωB97M-V": 3.2}, "spread_in_decades": 0.8}, {"celsius": 1100, "log10_per_second": {"r²SCAN+rVV10": 3.7, "HSE06-D3(BJ)": 3.4, "rev-vdW-DF2": 3.0, "RPBE": 0.6, "ωB97M-V": 3.1}, "spread_in_decades": 0.7}]}, {"of": "From the path's start over the saddle. The molecule can desorb instead, so this doesn't rank gases by how readily they react.", "rates": [{"celsius": 700, "log10_per_second": {"r²SCAN+rVV10": 5.9, "HSE06-D3(BJ)": 5.5, "rev-vdW-DF2": 6.2, "RPBE": 6.0, "ωB97M-V": 5.0}, "spread_in_decades": 1.2}, {"celsius": 900, "log10_per_second": {"r²SCAN+rVV10": 7.2, "HSE06-D3(BJ)": 6.8, "rev-vdW-DF2": 7.4, "RPBE": 7.3, "ωB97M-V": 6.4}, "spread_in_decades": 1.0}, {"celsius": 1100, "log10_per_second": {"r²SCAN+rVV10": 8.0, "HSE06-D3(BJ)": 7.8, "rev-vdW-DF2": 8.2, "RPBE": 8.1, "ωB97M-V": 7.4}, "spread_in_decades": 0.8}]}]}, "states": {"about": "All of these are r²SCAN+rVV10's, unless a key names another method. An atom's number is its place in the cell, and a bonded neighbour is any atom within about 1.3 times the sum of the covalent radii, which at a saddle can be a mere contact. Energies count from the surface before the step, with any arriving gas far away. An imaginary wavenumber is from DFT's curvature along a direction that the optimiser's model gave, so its size is a lower limit. Stiff vibrations are the harmonic ones above 1300 cm⁻¹, of the atoms around the reacting bonds alone. A slab's gap and edges are those of the whole thin slab at its k-points, surface states and underside included, so they aren't the material's own. Those points omit Γ, so they can overstate even the slab's gap, and serve only to compare states. Where a molecule has no bound empty level, its LUMO is a state of its box. The dipole is the whole cell's, and is positive where its positive end is on top.", "in_order": [{"state": "the surface before the step", "is": "a minimum", "lengths_Å": {"Ga6–C126": 1.96}, "stiff_vibrations_per_cm": [1445, 1450, 3035, 3105, 3138], "bonded_neighbours_Å": {"Ga6": "N17 1.94, N20 1.95, N16 1.95, C126 1.96", "C126": "H129 1.09, H128 1.09, H127 1.09, Ga6 1.96"}, "bader_charges_e": {"Ga6": 1.54, "C126": -0.42}, "gap_eV": {"r²SCAN+rVV10": 3.05, "HSE06-D3(BJ)": 3.98}, "band_edges_from_the_vacuum_eV": {"r²SCAN+rVV10": {"highest_filled": -6.63, "lowest_empty": -3.58}, "HSE06-D3(BJ)": {"highest_filled": -7.17, "lowest_empty": -3.19}}, "dipole_e_Å": 0.88}, {"state": "the arriving gas", "is": "a molecule of NH₃", "lengths_Å": {"N130–H131": 1.01}, "stiff_vibrations_per_cm": [1670, 1670, 3475, 3593, 3595], "bonded_neighbours_Å": {"N130": "H133 1.01, H131 1.01, H132 1.01", "H131": "N130 1.01"}, "bader_charges_e": {"N130": -1.05, "H131": 0.35}, "homo_lumo_gap_eV": {"r²SCAN+rVV10": 6.24, "HSE06-D3(BJ)": 6.76}}, {"state": "the path's start", "is": "a minimum", "energy_eV": -1.98, "lengths_Å": {"H131–C126": 2.41, "N130–H131": 1.02, "Ga6–C126": 1.98, "N130–Ga6": 3.65}, "bonded_neighbours_Å": {"Ga6": "N17 1.94, N16 1.94, N20 1.95, C126 1.98", "C126": "H129 1.09, H128 1.09, H127 1.09, Ga6 1.98", "N130": "H131 1.02, H133 1.02, H132 1.02, Ga1 2.04", "H131": "N130 1.02"}, "bader_charges_e": {"Ga6": 1.55, "C126": -0.43, "N130": -1.18, "H131": 0.44, "sum over the atoms from the gas": 0.13}, "gap_eV": {"r²SCAN+rVV10": 3.1, "HSE06-D3(BJ)": 4.02}, "dipole_e_Å": 1.33, "other_bonds_since_the_reactants": "Ga1–N130 formed"}, {"state": "the saddle", "is": "a saddle", "energy_eV": -0.47, "lengths_Å": {"H131–C126": 1.25, "N130–H131": 1.57, "Ga6–C126": 2.26, "N130–Ga6": 3.28}, "angles_deg": {"N130–H131–C126": 161, "Ga6–C126–H131": 70}, "imaginary_wavenumber_per_cm": 755, "bonded_neighbours_Å": {"Ga6": "N16 1.88, N17 1.89, N20 1.91, C126 2.26", "C126": "H129 1.09, H128 1.09, H127 1.10, H131 1.25, Ga6 2.26", "N130": "H132 1.01, H133 1.01, Ga1 1.90", "H131": "C126 1.25"}, "bader_charges_e": {"Ga6": 1.65, "C126": -0.42, "N130": -1.27, "H131": 0.32}, "gap_eV": {"r²SCAN+rVV10": 3.06, "HSE06-D3(BJ)": 3.97}, "dipole_e_Å": 1.21, "other_bonds_since_the_reactants": "Ga1–N130 formed"}, {"state": "the path's end", "is": "a minimum", "energy_eV": -0.66, "lengths_Å": {"H131–C126": 1.11, "N130–H131": 2.27, "Ga6–C126": 2.77, "N130–Ga6": 3.55}, "bonded_neighbours_Å": {"Ga6": "N16 1.85, N17 1.85, N20 1.87", "C126": "H129 1.09, H128 1.09, H127 1.09, H131 1.11", "N130": "H132 1.01, H133 1.01, Ga1 1.86", "H131": "C126 1.11"}, "bader_charges_e": {"Ga6": 1.64, "C126": -0.07, "N130": -1.3, "H131": 0.03}, "gap_eV": {"r²SCAN+rVV10": 2.88, "HSE06-D3(BJ)": 3.89}, "dipole_e_Å": 1.07, "other_bonds_since_the_reactants": "Ga1–N130 formed"}, {"state": "the surface after the step", "is": "a minimum", "lengths_Å": {"N130–Ga6": 2.06}, "stiff_vibrations_per_cm": [1540, 3440, 3529], "bonded_neighbours_Å": {"Ga6": "N16 1.89, N17 1.90, N20 1.94, N130 2.06", "N130": "H132 1.02, H133 1.02, Ga6 2.06, Ga1 2.08"}, "bader_charges_e": {"Ga6": 1.67, "N130": -1.31}, "gap_eV": {"r²SCAN+rVV10": 3.07, "HSE06-D3(BJ)": 3.98}, "band_edges_from_the_vacuum_eV": {"r²SCAN+rVV10": {"highest_filled": -6.19, "lowest_empty": -3.12}, "HSE06-D3(BJ)": {"highest_filled": -6.72, "lowest_empty": -2.74}}, "dipole_e_Å": 1.12, "other_bonds_since_the_reactants": "Ga1–N130 formed"}, {"state": "the leaving gas", "is": "a molecule of CH₄", "lengths_Å": {"H131–C126": 1.09}, "bonded_neighbours_Å": {"C126": "H131 1.09, H129 1.09, H127 1.09, H128 1.09", "H131": "C126 1.09"}, "bader_charges_e": {"C126": 0.02, "H131": -0.01}, "homo_lumo_gap_eV": {"r²SCAN+rVV10": 9.73, "HSE06-D3(BJ)": 10.18}}]}, "structures": {"about": "Positions in Å of the reacting groups and the atoms that hold them, with the vacuum along +z. The slab is periodic in its plane, so two bonded atoms may be printed a cell apart. The minima and saddles are r²SCAN+rVV10's.", "the path's start": "Ga1 3.56 0.00 16.42; Ga6 3.54 3.09 16.65; N16 4.45 1.56 15.87; N17 1.78 3.08 15.86; N20 4.47 4.59 15.84; C126 3.55 3.24 18.62; H127 3.53 4.30 18.91; H128 2.67 2.78 19.07; H129 4.46 2.83 19.06; N130 3.55 -0.08 18.46; H131 3.57 0.85 18.88; H132 2.71 -0.56 18.78; H133 4.36 -0.60 18.79", "the saddle": "Ga1 3.55 -0.01 16.53; Ga6 3.55 3.04 16.47; N16 4.47 1.53 15.83; N17 1.76 3.08 15.87; N20 4.47 4.59 15.87; C126 3.52 3.14 18.73; H127 3.45 4.16 18.33; H128 2.64 3.06 19.37; H129 4.45 3.13 19.31; N130 3.53 0.38 18.39; H131 3.52 1.95 18.35; H132 2.72 0.01 18.88; H133 4.36 0.07 18.89", "the path's end": "Ga1 3.54 -0.03 16.60; Ga6 3.55 3.05 16.30; N16 4.47 1.51 15.85; N17 1.75 3.08 15.86; N20 4.48 4.61 15.86; C126 3.52 3.45 19.04; H127 3.42 4.36 18.44; H128 2.66 3.40 19.70; H129 4.46 3.50 19.59; N130 3.50 0.22 18.44; H131 3.53 2.49 18.49; H132 2.72 -0.23 18.90; H133 4.35 -0.08 18.92"}, "notes_on_the_results": {"doubts": ["The products apart lie below the path's end, so the surface or the molecule has rearranged, and the desorption energy is no plain binding energy."]}, "run_times": ["relaxations with the learned potential PET-MAD and D3(BJ) (129 atoms): 46 s on 8 vCPUs (AMD EPYC).", "search for the step's paths with the learned potential PET-MAD and D3(BJ) (133 atoms): 1,125 s on 16 vCPUs (AMD EPYC).", "r²SCAN+rVV10 relaxation in our DFT code, with the learned potential PET-MAD choosing the steps, 3 runs (128 to 133 atoms): 110 to 231 s each on 16 vCPUs (AMD EPYC, AMD EPYC 9755, Intel Xeon).", "r²SCAN+rVV10 single point in our DFT code, with a search for lower electronic states, 6 runs (128 to 133 atoms): 125 to 427 s each on 16 vCPUs (AMD EPYC, Intel Xeon).", "r²SCAN+rVV10 relaxation of a molecule in our DFT code, with the learned potential PET-MAD choosing the steps, 2 runs (4 to 5 atoms): 22 to 35 s each on 8 vCPUs (AMD EPYC, Intel Xeon).", "r²SCAN+rVV10 single point of a molecule in our DFT code, with a search for lower electronic states, 2 runs (4 to 5 atoms): 16 to 44 s each on 8 vCPUs (AMD EPYC, Intel Xeon).", "r²SCAN+rVV10 search for saddles and their ends in our DFT code, with the learned potential PET-MAD choosing the steps (133 atoms): 1,301 s on 16 vCPUs (Intel Xeon).", "rev-vdW-DF2 single point of a molecule in our DFT code, with a search for lower electronic states, 2 runs (4 to 5 atoms): 11 to 68 s each on 8 vCPUs (AMD EPYC, Intel Xeon).", "RPBE single point of a molecule in our DFT code, with a search for lower electronic states, 2 runs (4 to 5 atoms): 7 to 40 s each on 8 vCPUs (AMD EPYC, Intel Xeon).", "HSE06-D3(BJ) single point of a molecule in our DFT code, with a search for lower electronic states, 2 runs (4 to 5 atoms): 12 to 81 s each on 8 vCPUs (AMD EPYC, Intel Xeon).", "ωB97M-V single point of a molecule in our DFT code, with a search for lower electronic states, 2 runs (4 to 5 atoms): 30 to 194 s each on 8 vCPUs (AMD EPYC, Intel Xeon).", "rev-vdW-DF2 single point in our DFT code, with a search for lower electronic states (129 atoms): 249 s on 16 vCPUs (Intel Xeon).", "RPBE single point in our DFT code, with a search for lower electronic states (129 atoms): 170 s on 16 vCPUs (Intel Xeon).", "HSE06-D3(BJ) single point in our DFT code, with a search for lower electronic states (129 atoms): 1,221 s on 16 vCPUs (Intel Xeon).", "ωB97M-V single point in our DFT code, with a search for lower electronic states (129 atoms): 6,793 s on 16 vCPUs (Intel Xeon).", "rev-vdW-DF2 single points on 4 structures in our DFT code, with a search for lower electronic states (133 atoms): 522 s on 16 vCPUs (AMD EPYC).", "RPBE single points on 4 structures in our DFT code, with a search for lower electronic states (133 atoms): 730 s on 16 vCPUs (Intel Xeon).", "HSE06-D3(BJ) single points on 4 structures in our DFT code, with a search for lower electronic states (133 atoms): 5,670 s on 16 vCPUs (Intel Xeon).", "ωB97M-V single points on 4 structures in our DFT code, with a search for lower electronic states (133 atoms): 16,386 s on 16 vCPUs (Intel Xeon).", "r²SCAN+rVV10 force constants by finite differences in our DFT code, 5 runs (128 to 133 atoms): 747 to 2,696 s each on 16 vCPUs (AMD EPYC, Intel Xeon).", "r²SCAN+rVV10 force constants by finite differences in our DFT code, 2 runs (4 to 5 atoms): 49 to 70 s each on 8 vCPUs (AMD EPYC)."]}